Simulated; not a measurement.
{"formula": "GaAlSb2", "space_group": "R3m", "property": "point defect", "of": {"defect": "C on Sb's site", "site": ["Sb", "3a", 0, 0, 0.1246]}, "method": {"name": "HSE06 supercell at one k-point, with the atoms held where r²SCAN+rVV10 left them after a search in PBEsol, and corrected for its size", "program": "VASP 6.6.1, with our DFT code for the band gap and the permittivities, and pydefect 0.10.1 for the correction", "known_error": "Only two deep acceptors' levels were checked, which were 0.06 and 0.13 eV deeper than measured."}, "notes": ["Charges from +1 to −1 were calculated, in a supercell of 48 atoms whose images lie 11.5 Å apart. There, at one mean-value k-point, away from Γ, VASP relaxed seven defect structures with PBEsol, and then, with r²SCAN+rVV10, the best at each charge that the defect held. A relaxation stops, often at its first step in the second functional, once it is predicted to gain under 4 meV more in the first or 8 meV in the second, and that gain is counted. One that runs out of steps may have up to 50 meV left. The size correction (after Kumagai and Oba) uses a static permittivity of 13.6 to 13.8 by axis. Of two sites it is on the one that is lowest at a charge of −1, by 0.63 eV in PBEsol. Its other charges were started only there, and on another site its levels may differ.", "Only the nearest neighbours are listed, so longer bonds may be left out.", "A shallow level's depth isn't the hybrid's own, since the model takes its mass and permittivity from the study in r²SCAN.", "The remaining notes are on the crystal's structure and ground state.", "Without spin–orbit coupling, a narrow gap in r²SCAN+rVV10 of a compound of Sb, Te, Hg or Tl can be too wide as well as too narrow.", "With spin–orbit coupling a gap in r²SCAN+rVV10 is usually too narrow, so it needn't be nearer the real one than the gap without."], "caution": "Some of these results are doubtful; see the notes after them.", "values": {"host_band_gap_eV": 1.05, "stable_charges": [0, -1], "transition_levels": [{"charges": "0/-1", "above_valence_band_eV": 0.03, "below_conduction_band_eV": 1.02, "kind": "shallow acceptor"}]}, "structure": {"cell": {"a": 4.338, "c": 21.234}, "sites": [["Ga", "3a", 0, 0, 0], ["Al", "3a", 0, 0, 0.4997], ["Sb", "3a", 0, 0, 0.1246], ["Sb", "3a", 0, 0, 0.6253]], "relaxed_in": "r²SCAN+rVV10", "starting_structure": "a calculated one from the Materials Project"}, "ground_state": {"method": "r²SCAN+rVV10", "program": "our DFT code", "energy_above_hull_meV_per_atom": 3, "magnetic_order": "none"}, "notes_on_the_results": {"notes": ["VASP then ran HSE06 on two of the defect's structures and on the perfect cell, with the atoms held. Those are the states that were stable in r²SCAN or might become so, and the hybrid hasn't tested any other charge. The valence-band top is the perfect cell's highest level, moved by r²SCAN's step from its k-point to the true top, and the gap of 1.0 eV is HSE06's by our DFT code. These values leave out spin–orbit coupling, which narrows the ground state's gap by 0.21 eV.", "As the Fermi level rises through the gap, the defect's charge goes from 0 to −1. (0/−1) is shallow: no deeper state of its hole was found, and a hydrogen-like model with a calculated band mass of 0.35 free-electron masses binds it by roughly 0.025 eV. No positive state was found to be stable in the gap.", "Counting from the valence-band top, the study from r²SCAN+rVV10's energies, in the same gap, has (0/−1) shallow, about 0.025 eV from the valence-band top by a hydrogen-like model.", "At a charge of −1, it has 3 Al at 2.04 Å and 1 Ga at 2.07 Å, where Sb had 1 Ga at 2.65 Å and 3 Al at 2.66 Å.", "In HSE06 some of the charge is in a band at a charge of 0, so that state is left out.", "These further numbers aren't settled. A state at a charge of 0 isn't counted, since some of the charge is in a band. If it is counted, then by HSE06's own states, at 0 and −1, (0/−1) lies 0.17 eV above the valence-band top. The energy of so spread a hole depends on the cell. At its one k-point, the perfect crystal's highest filled level lies 0.11 eV below the valence-band top, and the hole gains up to 0.09 eV by exchange with itself."]}, "run_times": {"this_property": ["Our DFT code, r²SCAN single point, 2 runs (4 atoms): 5 s (108 k-points) and 8 s (392 k-points) on 4 vCPUs (AMD EPYC).", "Our DFT code, r²SCAN single point with band energies, 4 runs (4 atoms, 196 k-points): from 6 s (bands at 4 k-points) to 12 s (bands at 98 k-points) on 4 vCPUs, summing to 32 s.", "Our DFT code, HSE06 single point with band energies (4 atoms, 108 k-points, bands at 1 k-point): 20 s on 16 vCPUs (AMD EPYC).", "Our DFT code, r²SCAN DFPT Γ-point phonons, permittivity and Born charges with their ground state (4 atoms, 392 k-points, further k-points of its own for the field's response): 2.6 min on 4 vCPUs (Intel Xeon 6975P-C).", "pydefect, finite-size charge corrections, 7 runs: 2 to 3 s each on 4 vCPUs, summing to 15 s.", "Its runs, timed or not, include those on the perfect crystal, and the semilocal search for the defect's structures."]}}